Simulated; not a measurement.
{"formula": "Na2CdSn", "space_group": "P6_3/mmc", "property": "plasma frequency and Fermi velocity", "method": {"name": "r²SCAN", "program": "The DFT code and BoltzTraP2 26.3.1", "known_error": "In our tests on 28 metals, its plasma frequencies missed the measured ones by 13% in the median and were mostly too high, most of all in the magnets Fe and FeSn, at 1.7 and 2.6 times the measured."}, "notes": ["BoltzTraP2 interpolated the bands from 490 irreducible k-points. The sums over the Fermi surface are at 300 K, without spin–orbit coupling. The plasma frequency is Drude's, unscreened. All electrons are taken to have one mean free path λ, which isn't calculated. Correlations that make electrons heavier are left out."], "caution": "Some of these results are doubtful; see the notes after them.", "values": {"plasma_frequency_eV": 0.86, "rms_fermi_velocity_1e5_m_per_s": 3.41, "resistivity_times_mean_free_path_1e-16_ohm_m2": 258, "lowest_plasma_frequency_eV": 0.52, "highest_plasma_frequency_eV": 0.98, "resistivity_times_mean_free_path_along_best_axis_1e-16_ohm_m2": 193, "resistivity_times_mean_free_path_along_worst_axis_1e-16_ohm_m2": 785}, "structure": {"cell": {"a": 4.997, "c": 10.067}, "sites": [["Na", "4f", "1/3", "2/3", 0.5828], ["Cd", "2b", 0, 0, 0.25], ["Sn", "2c", "1/3", "2/3", 0.25]], "relaxed_in": "r²SCAN", "starting_structure": "a measured one from the Crystallography Open Database"}, "ground_state": {"method": "r²SCAN", "program": "dft", "energy_above_hull_meV_per_atom": 0, "magnetic_order": "none"}, "notes_on_the_results": {"notes": ["The plasma frequency is 0.98 eV in the ab plane and 0.52 along c, with a root mean square of 0.86. On their own k-mesh, these sums have 0.066 states per eV and atom at the Fermi level.", "The resistivity times λ is 193 × 10⁻¹⁶ Ω m² in the ab plane and 785 along c, with a harmonic mean of 258.", "In this method it has few carriers, whose number rests on a slight overlap of the bands, so these figures are only rough.", "The remaining notes are on the crystal's structure and ground state.", "Only estimates put some other structures of this formula higher, so one may still be lower. They rest partly on a stored DFT result in the DFT code's r²SCAN+rVV10, shifted by a fit to the scale of the DFT code's r²SCAN, and partly on a structure that a learned potential relaxed, and DFT didn't.", "The ground state's bands, in r²SCAN, touch or overlap only slightly, and that functional can close a real gap."]}, "run_times": {"this_property": ["r²SCAN single point with band energies, 2 runs (8 atoms, 256 k-points): 11 s (bands at 42 k-points) and 15 s (bands at 84 k-points) on 4 vCPUs (AMD EPYC).", "r²SCAN single point with band energies, 5 runs (8 atoms, 256 k-points): from 11 s to 18 s (both of those: bands at 320 k-points) on 16 vCPUs, summing to 66 s.", "BoltzTraP2, band interpolation and Boltzmann transport, 4 runs (8 atoms, 6 bands): from 6 s (42 irreducible k-points) to 9 s (490 irreducible k-points) on 4 vCPUs (AMD EPYC), summing to 31 s.", "Together these used 21 vCPU-minutes."]}}